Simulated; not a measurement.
{"property": "XPS core-level shifts at a defect", "host": "hexagonal La₂O₃", "formula": "La2O3", "space_group": "P-3m1", "defect": "F on a site of O next to Si on a site of La", "symbol": "F_O–Si_La(+2)", "charge": 2, "series": ["Core-level shifts of F in hexagonal La₂O₃", "Core-level shifts of Si in hexagonal La₂O₃", "Core-level shifts of the host's atoms around a guest on a site of O next to Si on a site of La in hexagonal La₂O₃"], "method": "Every value is calculated by DFT, and not measured, in the plane-wave PAW program VASP 6.6.1. The cell has 120 sites, on a lattice from r²SCAN in our DFT code, with one mean-value k-point, a cutoff of 410 eV and the PAW files F, La, O and Si_GW. The start is the lowest state of this charge in an earlier search of many sites, shapes and spins, in r²SCAN and HSE06. Its relaxation is in the meta-GGA r²SCAN, as a closed shell. That state's bonds, charges and core levels are used to choose at most three atoms, within 5.5 Å of the defect. On that structure, r²SCAN, the screened hybrid HSE06 and the GGA PBEsol give each one's binding energy as the difference of two total energies (ΔSCF), without and with a whole core hole. Its electron leaves the cell, the valence electrons relax, and the atoms and the other core electrons are held. The hole has no spin, and there is no spin–orbit coupling. Such an energy holds a constant of the PAW file, so only its shift is given, from a reference in the same supercell. Our own code aligns each cell with the perfect one by its far atoms' core levels, and takes out the potential of a charged defect's images, as Kumagai and Oba's point charges (Phys. Rev. B 89, 195205) in the crystal's calculated static permittivity. Bader charges are from critic2, with the smooth valence density summed in the whole density's basins, so they can differ from all-electron ones. The warm-ups start from neutral atoms' density, which in a charged cell draws a harmless warning from VASP's mixer (BRMIX).", "definitions": "A positive shift is to a higher binding energy. It's that between two peaks of one sample, with one Fermi level, in the limit of few defects. A defect that moves the Fermi level also moves all the peaks together, which isn't counted. A charged defect's own potential is counted, with no screening by free carriers or by a nearby defect of the other sign. The initial-state part is from the Kohn–Sham core level in the ground state, and the screening part is the rest, which is negative where the electrons screen the hole better than at the reference. The final state is the one that an SCF with a closed shell reached, and there are no satellites, widths or intensities. Few atoms lie beside a dilute defect, so a shift doesn't show that its peak could be seen. A small v is a vacancy.", "lab_check": "This method missed its lab check, whose mark was a mean miss of 25%. On 36 shifts of a host's atom with one or two known bonds changed, r²SCAN's mean miss was 0.63 eV, or 56% of the measured shifts' mean size (59% in HSE06 and 52% in PBEsol). Of the 34 that were measured at 0.3 eV or more, it gave 33 the right sign and 1 almost no shift, but it gave the smaller shift of Si–H in silicon the wrong sign. All are lines of O, C, Si, Ge or As, so no metal's line was checked, and none was measured at a lone defect in a bulk crystal. They are of the same bond at a surface, at an interface or in a film, where its strain, screening and charge differ. Our shift was too large in 13 of the 14 where our defect was charged (mostly O–H), and too small in 15 of the 22 where it was neutral. On 6 shifts between two forms of a guest, mostly in heavily doped or implanted samples, r²SCAN's mean miss was 2.55 eV (89%), with every sign right. Most of that miss is from two shifts in SiO₂ between forms of opposite charge, which it made about 2.5 times too large.", "known_error": "In our tests in r²SCAN, a cell about twice as large moved 35 shifts at 16 charged defects by a mean 0.02 eV (1.5% of their mean size) and at most 0.08, and 12 shifts at 6 neutral ones by a mean 0.04 eV (6%) and at most 0.15, at a deep defect in silicon. A cutoff of 600 eV with harder PAW files for the light elements moved 20 shifts by a mean 0.01 eV (0.7%). Like atoms' core levels in the perfect cells differ by up to 0.04 eV, and mostly by under 0.01, so a shift of under 0.1 eV means little. Searching 61 defects again, with three times the random moves, found a lower state at 7 of their 183 stable charges (4%).", "notes": ["In our tests on a few gas molecules, the frozen core of this PAW file for Si made Si 2p shifts about 10% larger than all-electron ΔSCF's in PySCF with bonds to F or Cl, and about 20% with bonds to O."], "lines": [{"line": "F 1s", "atom": "F1", "which": "the defect's own F", "neighbours_in_r²SCAN": "5 La at 2.55 to 2.87 Å and 6 O at 2.94 to 3.23 Å", "Bader_charge_in_r²SCAN_e": -0.85, "against": "the line of F_O(+1) in the same crystal", "shift_eV": {"r²SCAN": -0.27, "HSE06": -0.27, "PBEsol": -0.22}, "agreement_between_methods": "The three methods agree on the sign. They span 0.05 eV, or 20% of their mean size.", "parts_in_r²SCAN_eV": {"initial_state": -0.31, "screening": 0.04}, "alignment_and_images_included_in_r²SCAN_eV": -0.04, "reference_sites_in_r²SCAN": [{"neighbours": "6 La at 2.81 to 2.82 Å and 6 O at 3.08 Å", "Bader_charge_e": -0.86}]}, {"line": "Si 2p", "atom": "Si2", "which": "the defect's own Si", "neighbours_in_r²SCAN": "4 O at 1.65 to 1.68 Å", "Bader_charge_in_r²SCAN_e": 3.15, "against": "the line of Si_La(+1) in the same crystal", "shift_eV": {"r²SCAN": 0.09, "HSE06": 0.1, "PBEsol": 0.09}, "agreement_between_methods": "The three methods agree that it's within 0.1 eV of zero. They span 0.01 eV.", "parts_in_r²SCAN_eV": {"initial_state": 0.09, "screening": 0.0}, "alignment_and_images_included_in_r²SCAN_eV": 0.12, "reference_sites_in_r²SCAN": [{"neighbours": "4 O at 1.65 to 1.68 Å", "Bader_charge_e": 3.15}]}, {"line": "O 1s", "atom": "O3", "which": "the O whose bonds the defect changes most, or one of several such, which is on or near a site of its own, 1.7 Å from the nearest part of the defect", "neighbours_in_r²SCAN": "1 Si at 1.65 Å and 3 La at 2.65 to 2.85 Å", "Bader_charge_in_r²SCAN_e": -1.56, "against": "the line of O on the same kind of site in the perfect crystal", "shift_eV": {"r²SCAN": 1.31, "HSE06": 1.32, "PBEsol": 1.15}, "shift_from_the_mean_line_of_all_its_sites_eV": {"r²SCAN": 1.44, "HSE06": 1.45, "PBEsol": 1.28}, "agreement_between_methods": "The three methods agree on the sign. They span 0.17 eV, or 13% of their mean size.", "parts_in_r²SCAN_eV": {"initial_state": 0.71, "screening": 0.6}, "alignment_and_images_included_in_r²SCAN_eV": 0.09, "reference_sites_in_r²SCAN": [{"share": 0.33, "neighbours": "6 La at 2.73 Å", "Bader_charge_e": -1.44, "shift_from_the_mean_eV": -0.26}, {"is_this_atom's": true, "share": 0.67, "neighbours": "4 La at 2.37 to 2.45 Å", "Bader_charge_e": -1.36, "shift_from_the_mean_eV": 0.13}]}], "structure_in_r²SCAN": {"shape": "One F lies on a 6-fold site of O, with 5 La at 2.55 to 2.87 Å and 6 O at 2.94 to 3.23 Å. One Si lies 0.89 Å from a 7-fold site of La, with 4 O at 1.65 to 1.68 Å. Those two atoms are 3.53 Å apart. The site of O that holds F is of kind 1 of 2, which has 6 La at 2.73 Å in the perfect crystal.", "largest_force_eV_per_Å": 0.03, "triplet_above_the_closed_shell_at_this_structure_and_k_point_eV": 4.28, "nearest_and_most_shifted_atoms": {"columns": "atom, x, y and z (Å from the defect's middle), Bader charge (e), and initial-state shift (eV; F 1s, La 3d, O 1s and Si 2p) from its own site in the perfect crystal, or for one of the defect's own atoms from its reference", "rows": ["F1 -1.092 -0.627 1.240 -0.85 -0.31", "Si2 1.092 0.628 -1.239 +3.15 +0.09", "O3 1.078 -0.987 -0.893 -1.56 +0.71", "O4 -0.313 1.427 -0.899 -1.56 +0.71", "O5 2.496 1.433 -0.905 -1.56 +0.69", "O6 1.099 0.631 -2.920 -1.53 +0.88", "La7 -2.906 -1.673 2.704 +2.11 +0.12", "La8 -2.803 0.643 -0.364 +2.12 +0.47", "La9 -0.835 -2.750 -0.385 +2.12 +0.49", "La10 -0.809 1.848 2.645 +2.12 +0.28", "La11 1.209 -1.634 2.636 +2.12 +0.27", "O12 -0.837 -2.710 3.301 -1.36 +0.14", "O13 -2.760 0.630 3.321 -1.36 +0.12", "O14 -2.804 -1.622 -1.034 -1.36 +0.22", "O15 1.094 0.626 3.259 -1.36 +0.19", "La16 -0.899 1.799 -3.635 +2.10 +0.28", "La17 2.992 3.970 -0.323 +2.12 +0.40", "La18 4.962 0.579 -0.308 +2.12 +0.35"]}, "references": {"F_O(+1)": "One F lies on a 6-fold site of O, with 6 La at 2.81 to 2.82 Å and 6 O at 3.08 Å. The site of O that holds F is of kind 1 of 2, which has 6 La at 2.73 Å in the perfect crystal.", "Si_La(+1)": "One Si lies 0.91 Å from a 7-fold site of La, with 4 O at 1.65 to 1.68 Å."}, "primitive_cell_Å": ["3.9352 0.0000 0.0000", "-1.9676 3.4080 0.0000", "0.0000 0.0000 6.1270"], "supercell_matrix": [[2, 4, 0], [2, -2, 0], [-1, -2, -2]], "nearest_image_Å": 13.6}, "run_times": ["r²SCAN relaxation in VASP, with core levels and a triplet's single point, 3 runs (120 atoms): 2,659 to 3,191 s each on 16 vCPUs (AMD EPYC, Intel Xeon).", "r²SCAN relaxation of the perfect cell in VASP, with core levels (120 atoms): 1,021 s on 16 vCPUs (AMD EPYC).", "r²SCAN single point in VASP, and its Bader charges in critic2, 4 runs (120 atoms): 353 to 1,790 s each on 16 vCPUs (AMD EPYC, Intel Xeon).", "r²SCAN single points without a core hole and with each, in VASP, from a semilocal warm-up, 4 runs (120 atoms): 1,873 to 4,603 s each on 16 vCPUs (AMD EPYC, Intel Xeon).", "HSE06 single point without a core hole, in VASP, from a semilocal warm-up, 4 runs (120 atoms): 1,098 to 1,757 s each on 16 vCPUs (AMD EPYC, Intel Xeon).", "HSE06 single point with a core hole, in VASP, from a semilocal warm-up, 7 runs (120 atoms): 1,027 to 1,945 s each on 16 vCPUs (AMD EPYC, Intel Xeon).", "PBEsol single points without a core hole and with each, in VASP, from a semilocal warm-up, 4 runs (120 atoms): 431 to 1,007 s each on 16 vCPUs (AMD EPYC).", "PBEsol single point without a core hole, in VASP, from a semilocal warm-up (120 atoms): 292 s on 16 vCPUs (AMD EPYC)."]}